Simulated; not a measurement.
{"formula": "AuInS2", "space_group": "Pccm", "property": "Bader charges", "method": {"name": "r²SCAN+rVV10, with Bader's analysis of the density", "program": "our DFT code", "known_error": "In our tests on over 100 crystals, our DFT code's and VASP's mean charges of an element differed by 0.01 e in the median, and by about 0.3 e at most, in perchlorates, where our DFT code's match a calculation with all the electrons."}, "notes": ["A Bader charge is not an oxidation state: in a salt it's usually smaller, and in an alloy it also counts how the atoms share the space.", "Our own script averages the atoms' charges, and gives any maximum of the density on a bond between two like atoms of a non-metal or metalloid to those atoms.", "The values leave out spin–orbit coupling.", "The remaining notes are on the crystal's structure and ground state.", "The gap in r²SCAN+rVV10 is typically 20 to 30% too narrow, by our tests."], "values": {"mean_charges_e": {"Au": 0.13, "In": 1.33, "S": -0.73}, "mean_basin_volumes_Å3": {"Au": 27.3, "In": 17.3, "S": 25.3}}, "structure": {"cell": {"a": 4.32, "b": 6.647, "c": 6.628}, "sites": [["Au", "2a", 0, 0, 0], ["In", "2g", 0, 0.5, 0.25], ["S", "4q", 0.2929, 0.2898, 0]], "relaxed_in": "r²SCAN+rVV10", "starting_structure": "a calculated one from the Alexandria database"}, "ground_state": {"method": "r²SCAN+rVV10", "program": "our DFT code", "energy_above_hull_meV_per_atom": 34, "magnetic_order": "none"}, "notes_on_the_results": {"notes": ["The remaining notes are on the crystal's structure and ground state.", "The crystal lies 34 meV per atom above another structure of this formula, one from OQMD in space group R-3m."]}, "run_times": {"this_property": ["Our DFT code, r²SCAN+rVV10 single point with Bader charges (8 atoms, 192 k-points): 17 s on 4 vCPUs (AMD EPYC)."]}}